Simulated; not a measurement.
{"material": "amorphous SiO₂/largely crystalline HfO₂ with an oxide layer of 50% Sm and 50% V", "family": "dipole layers between amorphous silica and largely crystalline hafnia", "design": {"dopant": "Sm", "codopant": "V", "share": 50}, "added_cations_1e14_per_cm2": {"Sm": 3.63, "V": 3.63}, "method": "Learned potentials made this structure. NEP89 quenched the two films, and PET-MAD relaxed them, and then, with every mass set to 25 u, melted the middle of the stack at 5000 K, held it at 3200 K for 4.5 ps, cooled it to 1400 K in 9 ps and then to 100 K, and relaxed it. r²SCAN in our DFT code at 500 eV (PAW, Γ point, dipole correction) then relaxed it for up to 12 steps, towards 0.12 eV/Å. Atoms tagged 0 stayed where the potentials put them, and those tagged 2 moved as one body. The undoped stacks' and crystalline oxides' values were calculated beforehand in our DFT code, with the same PAW files. A threshold shift is the vacuum step of a blank, which is the same stack with a layer of HfO₂, less this stack's. The learned potential is poor for open 4f shells, so it melted Y in place of Sm, and only the DFT relaxation tells the two apart. There Sm is trivalent, with its 4f electrons held in the core, so their levels are left out of the gap.", "check_against_measurements": "This method missed its check: for six elements, differences between mean shifts were 0.32 V off, where 0.25 was allowed and predicting no change gives 0.44. That supports a large change's direction, and not its size. The other quantities are unchecked. No measured shift was compared for Sm. No measured shift was compared for V.", "limits": "There is no silicon channel, gate metal or fixed charge, and the layer was put at the interface by hand. The potentials have no explicit long-range electrostatics. PET-MAD's energies favour large dipoles more than r²SCAN's do, so it probably exaggerates differences between layers. The slab's free faces can set its gap. The melt's height is fixed by an assumed volume for each oxide, which the added thickness mostly repeats.", "note": "This is one small glass. Its step scatters from glass to glass by 0.6 to 1.2 V, depending on the layer, so only the mean of many is a prediction. A state's shares are as our DFT code divides it among the atoms, and another division would give other shares.", "caution": "Some of these results are doubtful; see the notes after them.", "zero_of_the_shifts": "The blank only adds HfO₂ to HfO₂, which should shift nothing, yet its vacuum step lies 0.26 ± 0.05 V from that of the stack with no layer, for an unknown cause. So the zero of these shifts is unsure by about that much, and those from the blank were mostly more negative than the measured ones. This layer's mean shift is negative from the blank and positive from the stack with no layer, so the calculation doesn't show which way it moves a threshold.", "threshold_shift_of_all_cells_V": {"mean": -0.241, "standard_error": 0.066, "cells": 127, "mean_from_the_stack_with_no_layer": 0.026}, "r2SCAN": {"vacuum_step_hafnia_less_silica_eV": -0.619, "slab_gap_eV": 2.186, "highest_filled_state_shares": {"Si": 0.0, "O": 0.95, "Hf": 0.05, "Sm": 0.0, "V": 0.0}, "lowest_empty_state_shares": {"Si": 0.0, "O": 0.28, "Hf": 0.01, "Sm": 0.01, "V": 0.7}, "threshold_shift_V": -1.007, "largest_force_left_eV_per_angstrom": 0.323, "dopants": {"Sm": {"effective_coordination_number": 5.4, "oxygen_bond_angstrom": 2.332, "share_of_its_oxygens_on_Si": 0.32, "share_of_its_oxygens_on_Hf": 0.41}, "V": {"effective_coordination_number": 3.67, "oxygen_bond_angstrom": 1.701, "share_of_its_oxygens_on_Si": 0.27, "share_of_its_oxygens_on_Hf": 0.27}}, "Si_O_Si_bridges": 43, "oxygens_on_one_Si": 12, "O_O_bonds": 0}, "structure_from_the_learned_potentials": {"cell_angstrom": [10.5, 10.5, 30.0], "elements": "Si Si O O Si O O Si O Si Si Si O O O O Si Si O O O O Si O O O O O Si O Si O O O O O Si O Si O Si O O O O O O O O O Si O Si Si Si Si O Si O O O O O Si Si O O O O O O Si O O O O O O Hf O O O O O Hf O O Hf O Hf O O Hf O O O Hf Hf O Hf Hf O O Hf O O O O Hf Hf O Hf Hf Hf O O O O Hf O O O O O O O Hf O Hf Hf O O Hf O O O O Hf Hf Hf O Hf O O Sm Sm O O O O O Sm V Sm V O O O V O O O O O O O O V", "tags": "100111101110010111010010101001011010100111000111111010001110000100111010112212212112222221111121121222211212222121211112221111112122212121211122111111111111111111111111", "positions_angstrom": [[8.528, 2.404, 11.475], [10.06, 7.42, 6.455], [2.42, 7.739, 7.594], [3.757, 8.238, 9.971], [10.035, 1.716, 13.933], [0.634, 3.769, 9.355], [6.104, 5.57, 10.294], [6.4, 3.985, 7.002], [5.448, 0.209, 10.978], [2.132, 1.889, 12.071], [9.806, 9.424, 17.739], [7.18, 6.887, 6.149], [9.618, 8.591, 7.507], [3.738, 2.005, 12.456], [2.889, 2.609, 8.518], [0.65, 9.505, 10.0], [0.438, 3.694, 10.929], [7.441, 4.844, 9.735], [6.654, 5.325, 6.059], [10.205, 4.981, 11.552], [2.307, 5.9, 5.798], [6.117, 7.909, 5.418], [4.846, 4.944, 11.145], [0.992, 3.598, 6.992], [4.292, 3.831, 10.114], [8.722, 7.001, 5.589], [0.67, 6.831, 9.882], [6.251, 1.048, 8.566], [8.091, 9.01, 7.872], [5.24, 4.42, 12.597], [3.432, 8.661, 8.444], [2.118, 0.939, 10.762], [1.018, 1.514, 13.214], [0.709, 1.144, 8.439], [7.766, 3.665, 10.816], [4.889, 4.062, 7.571], [9.84, 6.31, 10.7], [2.571, 5.163, 8.272], [4.986, 8.916, 6.043], [2.538, 8.297, 14.769], [1.594, 0.18, 9.417], [9.331, 0.376, 14.36], [0.806, 8.001, 5.551], [0.138, 6.085, 7.216], [6.625, 2.439, 6.42], [3.714, 10.175, 12.985], [7.787, 1.086, 10.932], [5.611, 4.593, 15.948], [10.374, 2.63, 15.326], [8.579, 5.991, 9.783], [3.471, 7.53, 11.4], [2.778, 10.134, 8.436], [0.707, 8.158, 10.86], [1.266, 2.675, 8.327], [3.678, 4.028, 8.638], [6.469, 0.862, 6.941], [3.58, 5.957, 11.181], [4.812, 0.724, 12.396], [5.887, 1.221, 13.513], [7.447, 4.266, 8.201], [7.717, 10.283, 6.885], [4.834, 8.659, 7.65], [3.55, 8.438, 5.357], [6.759, 0.313, 9.94], [1.484, 5.181, 7.046], [7.299, 7.582, 7.635], [1.811, 3.434, 11.716], [7.598, 9.509, 9.379], [10.055, 2.331, 10.975], [5.354, 0.035, 6.016], [4.488, 7.772, 12.662], [2.321, 7.546, 5.979], [0.221, 9.598, 19.251], [8.703, 9.168, 16.392], [3.648, 4.336, 24.592], [6.093, 7.83, 24.64], [7.792, 5.887, 19.098], [6.413, 6.078, 22.828], [7.53, 0.83, 23.108], [5.134, 7.641, 20.488], [3.692, 6.075, 22.632], [7.735, 7.909, 20.96], [0.13, 6.058, 19.023], [8.947, 9.578, 22.631], [7.53, 4.329, 23.114], [8.901, 7.831, 24.589], [3.647, 0.831, 24.583], [2.282, 7.827, 23.11], [6.088, 0.826, 24.633], [1.305, 4.342, 19.222], [7.807, 0.813, 20.922], [8.656, 8.446, 18.742], [9.12, 9.626, 20.535], [9.802, 7.7, 11.608], [8.895, 0.832, 24.584], [5.192, 9.229, 15.041], [1.257, 7.782, 19.403], [10.195, 6.078, 24.217], [2.519, 4.347, 20.921], [2.282, 4.33, 23.114], [4.946, 9.576, 24.211], [6.412, 2.58, 22.826], [1.167, 9.579, 22.83], [6.749, 7.702, 19.124], [7.436, 1.37, 16.465], [6.092, 4.325, 24.643], [2.687, 9.622, 19.057], [8.94, 2.584, 22.632], [4.944, 6.077, 24.219], [2.278, 0.83, 23.112], [3.691, 2.586, 22.633], [9.2, 2.536, 20.509], [7.533, 7.828, 23.113], [3.973, 2.557, 20.466], [1.162, 6.078, 22.822], [2.548, 2.565, 19.014], [3.785, 6.548, 16.335], [5.719, 9.412, 18.827], [1.392, 0.839, 19.364], [8.899, 4.336, 24.589], [3.694, 9.576, 22.627], [1.161, 2.579, 22.822], [2.563, 0.885, 20.997], [2.616, 7.794, 20.987], [8.006, 2.826, 18.801], [1.313, 5.045, 14.477], [4.125, 9.511, 20.42], [5.03, 0.808, 20.536], [10.194, 9.578, 24.219], [3.881, 6.052, 20.515], [0.843, 7.826, 24.639], [0.838, 0.83, 24.641], [4.944, 2.579, 24.218], [7.792, 4.21, 21.027], [0.842, 4.326, 24.64], [8.829, 2.518, 13.086], [3.651, 7.829, 24.582], [9.245, 6.069, 20.516], [10.192, 2.579, 24.216], [6.578, 4.25, 19.406], [7.643, 8.107, 14.316], [9.267, 1.769, 17.231], [6.418, 9.577, 22.82], [8.941, 6.08, 22.631], [7.312, 10.421, 14.854], [1.355, 6.825, 15.986], [6.685, 7.161, 16.788], [10.339, 7.792, 20.876], [1.992, 8.061, 11.84], [5.324, 2.755, 18.864], [0.502, 8.205, 17.378], [6.546, 0.931, 18.848], [3.959, 8.787, 14.033], [4.917, 3.225, 14.238], [1.419, 3.747, 15.47], [2.579, 6.114, 18.977], [10.41, 0.93, 20.789], [5.082, 4.391, 20.78], [5.263, 6.005, 16.78], [5.296, 5.814, 18.557], [1.365, 4.544, 16.988], [9.532, 6.613, 15.615], [2.924, 3.03, 15.179], [0.05, 2.568, 18.727], [8.709, 0.275, 18.536], [10.325, 4.252, 20.682], [0.138, 0.316, 17.122], [8.21, 7.603, 15.76]]}, "structure_after_r2SCAN": {"cell_angstrom": [10.5, 10.5, 30.0], "elements": "Si Si O O Si O O Si O Si Si Si O O O O Si Si O O O O Si O O O O O Si O Si O O O O O Si O Si O Si O O O O O O O O O Si O Si Si Si Si O Si O O O O O Si Si O O O O O O Si O O O O O O Hf O O O O O Hf O O Hf O Hf O O Hf O O O Hf Hf O Hf Hf O O Hf O O O O Hf Hf O Hf Hf Hf O O O O Hf O O O O O O O Hf O Hf Hf O O Hf O O O O Hf Hf Hf O Hf O O Sm Sm O O O O O Sm V Sm V O O O V O O O O O O O O V", "tags": "100111101110010111010010101001011010100111000111111010001110000100111010112212212112222221111121121222211212222121211112221111112122212121211122111111111111111111111111", "positions_angstrom": [[8.565, 2.343, 11.464], [10.06, 7.42, 6.455], [2.42, 7.739, 7.594], [3.774, 8.169, 9.925], [10.148, 1.449, 13.686], [0.558, 3.744, 9.33], [6.15, 5.536, 10.311], [6.4, 3.985, 7.002], [5.478, 0.03, 10.94], [2.301, 1.873, 11.951], [10.136, 8.821, 17.398], [7.18, 6.887, 6.149], [9.618, 8.591, 7.507], [3.886, 1.862, 12.337], [2.889, 2.609, 8.518], [0.666, 9.45, 9.991], [0.493, 3.65, 10.915], [7.485, 4.817, 9.746], [6.654, 5.325, 6.059], [10.295, 4.93, 11.588], [2.307, 5.9, 5.798], [6.117, 7.909, 5.418], [4.893, 4.882, 11.15], [0.992, 3.598, 6.992], [4.346, 3.799, 10.083], [8.722, 7.001, 5.589], [0.73, 6.783, 9.906], [6.251, 1.048, 8.566], [8.091, 9.01, 7.872], [5.312, 4.326, 12.575], [3.432, 8.661, 8.444], [2.161, 0.847, 10.731], [1.24, 1.628, 13.183], [0.709, 1.144, 8.439], [7.843, 3.626, 10.809], [4.889, 4.062, 7.571], [9.907, 6.257, 10.732], [2.571, 5.163, 8.272], [4.986, 8.916, 6.043], [2.982, 7.753, 14.782], [1.576, 0.146, 9.396], [9.659, -0.038, 13.605], [0.806, 8.001, 5.551], [0.138, 6.085, 7.216], [6.625, 2.439, 6.42], [3.839, 10.035, 13.13], [7.791, 1.064, 10.885], [6.531, 3.832, 16.006], [10.452, 2.084, 15.207], [8.644, 5.943, 9.817], [3.529, 7.455, 11.345], [2.778, 10.134, 8.436], [0.766, 8.117, 10.878], [1.266, 2.675, 8.327], [3.678, 4.028, 8.638], [6.469, 0.862, 6.941], [3.598, 5.874, 11.188], [4.888, 0.54, 12.387], [6.052, 0.999, 13.407], [7.447, 4.266, 8.201], [7.717, 10.283, 6.885], [4.834, 8.659, 7.65], [3.55, 8.438, 5.357], [6.759, 0.27, 9.918], [1.484, 5.181, 7.046], [7.299, 7.582, 7.635], [1.96, 3.383, 11.505], [7.622, 9.488, 9.372], [10.123, 2.275, 11.025], [5.354, 0.035, 6.016], [4.688, 7.72, 12.465], [2.321, 7.546, 5.979], [0.535, 8.935, 18.922], [9.108, 8.609, 15.969], [3.977, 3.655, 24.236], [6.422, 7.15, 24.284], [8.108, 5.231, 18.75], [6.742, 5.398, 22.472], [7.858, 0.15, 22.752], [5.465, 6.962, 20.204], [4.021, 5.394, 22.276], [8.074, 7.246, 20.602], [0.449, 5.391, 18.66], [9.275, 8.897, 22.275], [7.859, 3.649, 22.758], [9.229, 7.15, 24.233], [3.976, 0.15, 24.227], [2.61, 7.147, 22.754], [6.417, 0.145, 24.277], [1.608, 3.661, 18.906], [8.128, 0.144, 20.562], [8.943, 7.823, 18.348], [9.433, 8.975, 20.19], [9.874, 7.648, 11.635], [9.223, 0.152, 24.228], [5.553, 8.811, 14.902], [1.566, 7.137, 19.072], [10.523, 5.397, 23.861], [2.848, 3.709, 20.55], [2.61, 3.649, 22.758], [5.275, 8.896, 23.856], [6.74, 1.9, 22.47], [1.495, 8.898, 22.474], [7.073, 7.047, 18.817], [7.831, 0.735, 16.093], [6.421, 3.645, 24.288], [2.991, 8.93, 18.708], [9.269, 1.903, 22.276], [5.272, 5.396, 23.864], [2.607, 0.15, 22.756], [4.02, 1.906, 22.277], [9.513, 1.856, 20.191], [7.862, 7.147, 22.758], [4.302, 1.892, 20.11], [1.491, 5.397, 22.467], [2.874, 1.894, 18.674], [4.426, 5.372, 15.606], [5.947, 8.674, 18.468], [1.71, 0.17, 19.02], [9.227, 3.655, 24.234], [4.023, 8.895, 22.271], [1.49, 1.898, 22.466], [2.896, 0.194, 20.637], [2.932, 7.106, 20.624], [8.343, 2.177, 18.447], [1.74, 4.287, 14.214], [4.429, 8.833, 20.079], [5.34, 0.131, 20.161], [10.522, 8.897, 23.863], [4.195, 5.396, 20.145], [1.172, 7.146, 24.284], [1.166, 0.15, 24.285], [5.272, 1.898, 23.863], [8.101, 3.522, 20.659], [1.17, 3.646, 24.284], [8.859, 2.356, 13.086], [3.979, 7.148, 24.226], [9.571, 5.397, 20.168], [10.521, 1.898, 23.861], [6.903, 3.588, 19.032], [7.973, 7.49, 13.947], [9.598, 1.187, 16.969], [6.746, 8.896, 22.464], [9.269, 5.4, 22.275], [7.663, 9.894, 14.379], [1.768, 6.055, 15.831], [7.111, 6.559, 16.418], [10.654, 7.118, 20.523], [2.078, 8.028, 11.832], [5.624, 2.12, 18.49], [0.798, 7.58, 17.046], [6.822, 0.224, 18.392], [4.224, 8.518, 13.982], [5.179, 3.018, 14.27], [1.703, 2.97, 15.192], [2.907, 5.491, 18.524], [10.734, 0.251, 20.458], [5.406, 3.746, 20.398], [5.849, 5.283, 16.472], [5.613, 5.247, 18.215], [1.607, 3.775, 16.7], [9.928, 6.029, 15.194], [3.219, 2.256, 15.143], [0.384, 1.912, 18.463], [9.068, -0.361, 18.201], [10.643, 3.598, 20.358], [0.504, -0.28, 16.823], [8.616, 7.032, 15.376]]}, "notes_on_the_results": {"known_limit": "Where our DFT code holds a lanthanide's 4f shell in the core, it uses pslibrary's PAW files with an added f projector. That projector was set by agreement with VASP, so a repeat in VASP isn't wholly independent. "}, "run_times": ["melt and quench of 2 cells with the learned potential PET-MAD, 64 runs (168 atoms): 2,203 to 5,305 s each on 4 vCPUs (AMD EPYC, Intel Xeon).", "r²SCAN relaxation in our DFT code, 128 runs (168 atoms): 153 to 782 s each on 16 vCPUs (AMD EPYC, Intel Xeon).", "HSE06 single point in our DFT code, 4 runs (168 atoms): 536 to 917 s each on 16 vCPUs (AMD EPYC)."]}